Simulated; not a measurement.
{"formula": "WCo2Rh", "space_group": "Cmcm", "property": "relaxed structure and formation energy", "method": {"name": "r²SCAN", "program": "dft", "known_error": "On magnetic metals in our tests, it missed measured formation enthalpies by 0.08 eV per atom and volumes by 2% on average. Its competing phases and elements may have used any of our builds. Put on one zero, their energies agreed within 0.13 meV per atom in nine of ten, but about one magnetic run in fifty ended in another state."}, "notes": ["A learned potential took the relaxation's first steps, and DFT finished it. No distortion of lower symmetry was looked for, except any that an order of spins or orbitals brings, so the crystal may be unstable against one.", "The values with spin–orbit coupling rest on a further run, with no atom moved and the spins started along c. All the others leave it out.", "The hull is built from a list of measured and predicted phases of these elements, in the same method. Most of those were relaxed by a learned potential and then loosely by DFT, which in a few left the potential's cell as it was.", "In our tests the cohesive energies of 22 transition metals missed by 0.4 eV per atom on average, and a compound carries its elements' errors in proportion.", "The states at the Fermi level are averaged over about 0.1 eV.", "The formation energy is relative to bcc W, ferromagnetic fcc Co (lower in r²SCAN than its usual form) and fcc Rh.", "Our list of phases has no other structure of this formula, so none was compared.", "r²SCAN puts the magnetic metals Cr, Fe and Co too low in energy beside many of their compounds, so one that has been made can seem unstable, most of all where that element is among its competing phases. In our tests, the formation energies of CoSb, Co₂P, Zr₂Co, HfCo₂, FeGe, FeSi and Cr₃Si lay about 0.1 to 0.2 eV per atom above measured ones, but those of Pt's alloys with Cr or Fe (CrPt₃, FePt, FePt₃ and Fe₃Pt) lay about as far below.", "r²SCAN can give a metal moments that are too large, or that the real one lacks, and can choose the wrong order."], "values": {"formation_energy_eV_per_atom": -0.035, "energy_above_hull_meV_per_atom": 64, "cohesive_energy_eV_per_atom": 5.75, "band_gap_eV": 0.0, "states_at_fermi_level_per_eV_per_atom": 0.51, "unenhanced_sommerfeld_coefficient_mJ_per_K2_per_mol_of_atoms": 1.2, "density_g_per_cm3": 13.45, "volume_Å3_per_atom": 12.49, "magnetic_order": "antiferromagnetic", "kind_of_order_is_decided_in_this_method": true, "net_moment_μB_per_formula_unit": 0.0, "formation_energy_with_spin_orbit_eV_per_atom": -0.029, "band_gap_with_spin_orbit_eV": 0.0, "states_at_fermi_level_with_spin_orbit_per_eV_per_atom": 0.52, "dimensions_of_bonding": 3, "is_polar": false, "nearest_neighbours_Å": {"W–Co": 2.52, "Co–Rh": 2.55}, "neighbours": {"W": "8 Co (2 at 2.52, 4 at 2.58 and 2 at 2.68 Å) and 4 Rh (2 at 2.63 and 2 at 2.66 Å) [anticuboctahedron]", "Co": "4 W (1 at 2.52, 2 at 2.58 and 1 at 2.68 Å), 4 Co (2 at 2.53, 1 at 2.59 and 1 at 2.73 Å) and 4 Rh (1 at 2.55, 2 at 2.61 and 1 at 2.66 Å) [anticuboctahedron]", "Rh": "8 Co (2 at 2.55, 4 at 2.61 and 2 at 2.66 Å) and 4 W (2 at 2.63 and 2 at 2.66 Å) [anticuboctahedron]"}, "shortest_distances_of_other_pairs_Å": {"Rh–Rh": 3.57, "W–W": 3.59}, "lowest_mixture_of_other_formulas": [{"formula": "Co", "share_of_atoms": 0.5}, {"formula": "WRh2", "space_group": "Pnma", "share_of_atoms": 0.375, "formation_energy_eV_per_atom": -0.264, "structure_is_from": "Alexandria"}, {"formula": "W", "share_of_atoms": 0.125}], "energy_above_that_mixture_meV_per_atom": 64}, "structure": {"cell": {"a": 5.315, "b": 8.937, "c": 4.208}, "sites": [["W", "4c", 0, 0.1626, 0.25], ["Co", "8g", 0.2436, 0.9209, 0.25], ["Rh", "4c", 0, 0.6616, 0.25]], "relaxed_in": "r²SCAN", "before_relaxation": {"source": "a calculated one from the Open Quantum Materials Database", "space_group": "Cmcm", "cell": {"a": 5.325, "b": 9.027, "c": 4.183}, "sites": [["W", "4c", 0, 0.1592, 0.25], ["Co", "8g", 0.2471, 0.92, 0.25], ["Rh", "4c", 0, 0.6616, 0.25]]}}, "run_times": {"relaxation_and_ground_state": ["The learned potential PET-OMat, first guess at the structure, which DFT may not use (8 atoms): 10 s on 4 vCPUs (Intel Xeon).", "r²SCAN single point, 6 runs (8 atoms): from 11 s (90 k-points, spin-polarised) to 34 s (504 k-points, spin-polarised, light settings) on 4 vCPUs (AMD EPYC), summing to 2.1 min.", "r²SCAN single point, 13 runs (spin-polarised): from 13 s (16 atoms, 252 k-points, light settings) to 31 s (16 atoms, 256 k-points, light settings) on 16 vCPUs (AMD EPYC), summing to 4.2 min.", "r²SCAN relaxation, 3 runs (spin-polarised, 6 steps): from 16 s (8 atoms, 360 k-points) to 37 s (16 atoms, 180 k-points) on 16 vCPUs (AMD EPYC), summing to 74 s.", "r²SCAN single point, 2 runs (spin-polarised, light settings): 25 s (16 atoms, 252 k-points) and 2.8 min (8 atoms, 504 k-points) on 16 vCPUs (AMD EPYC).", "r²SCAN single point with band energies (16 atoms, 432 k-points, bands at 210 k-points, spin-polarised): 39 s on 16 vCPUs (AMD EPYC).", "r²SCAN single point with density of states (16 atoms, 108 k-points, 864-point k-mesh for the density of states, spin-polarised): 25 s on 16 vCPUs (AMD EPYC).", "r²SCAN+SOC single point with density of states (16 atoms, 108 k-points, 864-point k-mesh for the density of states): 54 s on 16 vCPUs (AMD EPYC).", "Together these used 3.0 vCPU-hours."]}}